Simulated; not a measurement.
{"formula": "Tm10S19", "space_group": "P4_2/n", "property": "band gap under pressure", "method": {"name": "r²SCAN, from cells of slightly less and more volume with the shape and atoms relaxed, at 0 K", "program": "our DFT code", "known_error": "In our tests of r²SCAN on nine mostly stiff crystals without moments, the gap's dE/d ln V was on average 1.0 eV from the measured one and its dE/dP 7 meV per GPa, though a soft crystal's error per GPa can be many times that; none of those tests used our PAW files with 4f in the core."}, "notes": ["With 4f held in the core, the band edges are those of the other electrons, and the real crystal may have a 4f level between them.", "The remaining notes are on the crystal's structure and ground state.", "Tm is calculated as trivalent, with its 4f electrons held in the core, so their moment and levels are left out. Its PAW file is pslibrary's, regenerated with an added f projector that was set by agreement with VASP.", "Tm's empty 4f level may really lie below the conduction band, and narrow the gap."], "structure": {"origin_choice": 2, "cell": {"a": 8.528, "c": 15.543}, "sites": [["Tm", "4e", 0.75, 0.25, 0.1157], ["Tm", "8g", 0.0412, 0.1516, 0.3786], ["Tm", "8g", 0.0539, 0.1453, 0.8957], ["S", "2a", 0.25, 0.25, 0.25], ["S", "4e", 0.75, 0.25, 0.4357], ["S", "8g", 0.0289, 0.6918, 0.2502], ["S", "8g", 0.0482, 0.1516, 0.0715], ["S", "8g", 0.0539, 0.1492, 0.5617], ["S", "8g", 0.0701, 0.6162, 0.7502]], "relaxed_in": "r²SCAN", "starting_structure": "a calculated one from the Materials Project"}, "values": {"gap_slope_with_pressure_meV_per_GPa": -29.3, "gap_slope_with_log_volume_eV": 2.78, "least_direct_gap_slope_with_log_volume_eV": 2.47, "hydrostatic_bulk_modulus_GPa": 94.6}, "ground_state": {"method": "r²SCAN", "program": "our DFT code", "energy_above_hull_meV_per_atom": 27, "band_gap_eV": 0.8, "magnetic_order_without_4f_moments": "none"}, "notes_on_the_results": {"notes": ["With 2% less and more volume (steps of 0.02 in ln V), and the shape and atoms relaxed, the pressure changes by +1.97 and −1.81 GPa, which is a bulk modulus of 94.6 GPa. Each 1% of volume changes a by 0.35% and c by 0.30%.", "The r²SCAN gap changes by −58 meV when squeezed and by +53 meV when stretched, so dE/d ln V is 2.78 eV and dE/dP is −29.3 meV per GPa.", "The least direct gap changes by −51 meV when squeezed and by +47 meV when stretched, so its dE/d ln V is 2.47 eV and its dE/dP is −26.1 meV per GPa.", "The remaining notes are on the crystal's structure and ground state.", "At its size, the gap in r²SCAN is typically 20 to 40% too narrow, by our tests, and can be under half the real one."]}, "run_times": {"this_property": ["Our DFT code, r²SCAN relaxation in a fixed cell, 5 runs (58 atoms, 36 k-points): from 36 s (3 steps) to 87 s (4 steps) on 16 vCPUs, summing to 4.6 min.", "Our DFT code, r²SCAN single point with band energies, 3 runs (58 atoms, bands at 23 k-points): from 20 s (18 k-points) to 41 s (36 k-points) on 16 vCPUs, summing to 93 s.", "Together these used 99 vCPU-minutes."]}}